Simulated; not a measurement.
{"material": "amorphous Si₆₆Al₂₇P₇ oxide", "family": "silicate glasses and oxynitrides", "design": {"base": "Si", "second": "P", "second_percent": 7, "third": "Al", "third_percent": 27, "fourth": null, "fourth_percent": 0, "nitrogen": 0}, "nominal_atomic_percent": {"Al": 9.31, "O": 65.52, "P": 2.41, "Si": 22.76}, "method": "One cell of this glass, which learned potentials quenched from the melt and DFT then relaxed. One cell's values scatter about the glass's. Springs kept the hot anions from pairing. So fast a quench leaves more disorder than a real glass has, and the composition may really crystallise or unmix. VASP then calculated the cells in r²SCAN+rVV10 at one k-point, without spin. A cell counts as relaxed if no force is over 0.15 eV/Å. A learned potential proposes how the ions follow a strain or a field, and directions in which it slides are pinned. That can leave one cell's modulus a fifth too high. The moduli are Voigt's averages, an upper bound. Neighbours are counted within 1.32 times the cation's usual distance to its three nearest anions, and their means are over the cations. The mean bond length averages each kind of bond's median. The formation energy is from the elements' crystals and molecules, whose runs had their own cutoff and k-meshes, with no correction. The electrons' responses are plain r²SCAN's. The spectrum is of independent electrons on a finer mesh, with the empty bands raised by HSE06's shift. Tauc's line is fitted where α is 30,000 to 200,000 per cm, and no gap is given where it ends well below the cells' lowest transitions. The index is at 633 nm, from ε∞ in a finite field, with that spectrum's dispersion.", "check_against_measurements": {"summary": "Against measurements on dense films and bulk glasses of oxides and oxynitrides, this method's mean error, and its root-mean-square error in a change, were: density 1% low and 5% (45 cases); Young's modulus 18% low and 21% (29 cases); index 1% high and 3% (34 cases); dielectric constant κ 3% low and 37% (76 cases); Tauc gap 13% low and 23% (31 cases, and 1 with no value). Over amorphous materials of all sorts, they were 1% high and 2% for 50 bond lengths, and 1% high and 13% for 53 coordination numbers. No formation energy or thermal conductivity was compared.", "properties": {"density": {"bar": "met", "least_change_taken_as_resolved": "12%"}, "Young's modulus": {"bar": "missed, with an error in a change of 21% (23% among films), against a bar of 11% and 64% for predicting no change", "least_change_taken_as_resolved": "26%"}, "refractive index": {"bar": "missed, with an error in a change of 4.1% among films, against a bar of 3.5% and 19% for predicting no change", "least_change_taken_as_resolved": "7%"}, "dielectric constant κ": {"bar": "missed, with an error in a change of 37% (45% among films), against a bar of 15% and 90% for predicting no change", "least_change_taken_as_resolved": "57%"}, "Tauc gap": {"bar": "missed, with an error in a change of 23%, against a bar of 9% and 39% for predicting no change", "least_change_taken_as_resolved": "26%"}, "mean bond length": {"bar": "missed, with an error in a change of 2.7% among films, against a bar of 2% and 22% for predicting no change", "least_change_taken_as_resolved": "4%"}, "mean coordination number": {"bar": "missed, with an error in a change of 13% (15% among films), against a bar of 10% and 69% for predicting no change", "least_change_taken_as_resolved": "17%"}}}, "atoms_in_the_cell": {"Al": 10, "O": 66, "P": 2, "Si": 23}, "density_g_per_cm3": 2.344, "youngs_modulus_gpa": 69.115, "mean_coordination": 4.057, "mean_bond_length_angstrom": 1.665, "formation_energy_ev_per_atom": -2.929, "static_dielectric_constant": 4.384, "refractive_index": 1.499, "tauc_gap_ev": 6.498, "bulk_modulus_gpa": 45.85, "shear_modulus_gpa": 27.673, "electronic_dielectric_constant": 2.221, "hse06_gap_between_levels_at_gamma_ev": 5.235, "failures": [], "structure_from_the_learned_potential": {"cubic_cell_side_angstrom": 11.364, "positions_angstrom": {"Al": [[3.686, 10.003, 8.175], [2.36, 6.341, 11.025], [8.49, 5.363, 7.643], [3.549, 1.612, 1.871], [5.502, 0.748, 7.606], [8.02, 10.849, 7.339], [11.356, 4.785, 2.977], [2.983, 6.519, 2.721], [4.002, 4.649, 1.03], [7.387, 5.011, 10.088]], "O": [[10.998, 3.302, 7.83], [2.587, 0.479, 1.011], [3.562, 6.494, 0.983], [7.551, 11.13, 1.876], [1.856, 10.025, 7.603], [9.135, 0.071, 6.201], [1.872, 11.146, 9.961], [9.788, 7.091, 0.358], [11.134, 8.545, 7.024], [7.051, 2.312, 2.089], [10.923, 10.338, 8.865], [0.8, 7.018, 11.138], [8.287, 7.013, 7.234], [7.139, 0.608, 8.567], [6.568, 4.197, 0.034], [4.627, 0.673, 2.806], [3.604, 3.709, 4.968], [4.653, 2.908, 0.993], [3.636, 7.53, 4.117], [2.972, 6.105, 9.462], [7.871, 6.344, 1.944], [10.289, 6.164, 3.034], [11.074, 9.273, 0.127], [2.054, 2.874, 6.751], [7.481, 6.604, 10.668], [8.694, 9.461, 8.08], [6.61, 1.713, 10.876], [5.324, 9.699, 1.734], [4.189, 9.588, 6.533], [4.073, 4.943, 2.774], [6.398, 10.927, 6.557], [0.826, 1.058, 7.995], [0.187, 3.966, 1.429], [10.448, 7.825, 9.459], [3.596, 8.628, 9.188], [3.137, 9.936, 3.417], [4.367, 4.322, 7.32], [10.756, 3.796, 4.27], [9.064, 4.612, 9.205], [1.756, 7.916, 2.749], [8.686, 2.593, 5.539], [2.245, 7.432, 7.264], [6.547, 8.438, 6.006], [6.449, 10.496, 10.855], [2.425, 4.566, 0.18], [2.562, 2.752, 2.716], [8.792, 0.143, 10.521], [9.986, 2.342, 10.113], [4.832, 6.804, 7.788], [9.096, 0.963, 3.679], [4.416, 0.062, 8.698], [1.766, 5.2, 3.408], [9.312, 1.681, 1.207], [8.182, 7.139, 4.471], [11.294, 0.46, 0.164], [0.191, 4.413, 10.185], [11.131, 1.618, 5.685], [8.307, 4.625, 3.884], [5.581, 10.07, 4.264], [6.388, 5.771, 5.995], [6.763, 4.96, 8.383], [1.635, 8.889, 5.124], [9.399, 4.868, 6.317], [1.514, 2.31, 10.932], [7.69, 8.705, 0.912], [4.659, 1.893, 6.633]], "P": [[2.531, 8.591, 3.88], [10.91, 7.912, 11.008]], "Si": [[7.226, 0.38, 10.201], [1.352, 8.647, 6.731], [8.172, 7.205, 0.612], [9.891, 1.126, 11.186], [0.996, 3.746, 0.083], [3.409, 7.232, 8.434], [8.707, 6.1, 3.317], [10.441, 3.651, 9.306], [6.309, 2.75, 0.711], [0.972, 11.002, 8.645], [10.194, 8.989, 8.325], [6.756, 9.993, 1.016], [8.25, 1.168, 2.306], [9.323, 3.99, 4.989], [9.553, 1.266, 5.244], [3.65, 3.122, 6.47], [2.943, 4.025, 3.573], [1.499, 0.709, 11.252], [0.558, 2.256, 6.967], [7.41, 7.101, 5.887], [5.527, 5.438, 7.338], [4.676, 10.467, 3.011], [5.598, 9.686, 5.807]]}}, "structure_relaxed_by_dft": {"cubic_cell_side_angstrom": 11.294, "positions_angstrom": {"Al": [[3.63, 9.934, 8.14], [2.386, 6.277, 10.931], [8.442, 5.318, 7.696], [3.464, 1.504, 1.909], [5.432, 0.767, 7.533], [7.939, 10.802, 7.288], [0.063, 4.768, 2.975], [3.059, 6.441, 2.611], [4.19, 4.619, 0.848], [7.193, 4.954, 10.095]], "O": [[10.904, 3.281, 7.77], [2.543, 0.319, 1.07], [3.64, 6.472, 0.888], [7.45, 11.102, 1.886], [1.82, 9.945, 7.52], [9.064, 0.061, 6.15], [1.834, 11.031, 9.894], [9.735, 7.088, 0.352], [11.013, 8.489, 6.949], [6.959, 2.361, 2.069], [10.813, 10.321, 8.755], [0.805, 6.917, 11.036], [8.262, 6.978, 7.315], [7.078, 0.666, 8.492], [6.067, 4.292, 0.105], [4.606, 0.628, 2.837], [3.679, 3.787, 4.901], [4.508, 2.7, 0.965], [3.635, 7.434, 4.062], [2.964, 5.999, 9.358], [7.836, 6.435, 1.999], [10.288, 6.149, 3.003], [11.105, 9.208, 0.104], [2.021, 2.942, 6.617], [7.406, 6.522, 10.666], [8.579, 9.421, 8.066], [6.709, 1.925, 10.728], [5.264, 9.594, 1.709], [4.161, 9.492, 6.515], [4.122, 4.835, 2.619], [6.332, 10.892, 6.493], [0.909, 1.089, 7.919], [0.237, 3.928, 1.442], [10.398, 7.785, 9.39], [3.506, 8.556, 9.15], [3.102, 9.838, 3.423], [4.334, 4.318, 7.285], [10.746, 3.83, 4.311], [8.954, 4.514, 9.245], [1.785, 7.821, 2.653], [8.65, 2.603, 5.54], [2.194, 7.348, 7.196], [6.574, 8.406, 6.035], [6.279, 10.63, 10.824], [2.49, 4.512, 0.166], [2.518, 2.636, 2.797], [8.702, 0.098, 10.484], [9.956, 2.23, 10.001], [4.808, 6.809, 7.719], [9.02, 1.005, 3.648], [4.364, 0.072, 8.637], [1.838, 5.167, 3.332], [9.207, 1.717, 1.172], [8.248, 7.128, 4.533], [11.206, 0.42, 0.233], [0.221, 4.316, 10.135], [11.073, 1.59, 5.631], [8.302, 4.629, 3.863], [5.558, 9.902, 4.229], [6.41, 5.742, 5.987], [6.683, 4.925, 8.385], [1.591, 8.747, 5.046], [9.327, 4.877, 6.334], [1.563, 2.224, 10.936], [7.641, 8.741, 0.769], [4.594, 1.897, 6.557]], "P": [[2.512, 8.471, 3.819], [10.886, 7.854, 10.923]], "Si": [[7.174, 0.473, 10.122], [1.304, 8.566, 6.657], [8.129, 7.219, 0.618], [9.822, 1.079, 11.128], [1.062, 3.685, 0.105], [3.362, 7.169, 8.362], [8.717, 6.119, 3.332], [10.373, 3.589, 9.267], [6.134, 2.716, 0.726], [0.954, 10.95, 8.558], [10.089, 8.943, 8.261], [6.666, 9.987, 0.988], [8.163, 1.21, 2.292], [9.297, 4.004, 5.002], [9.493, 1.267, 5.211], [3.625, 3.157, 6.381], [2.997, 3.974, 3.487], [1.484, 0.615, 11.226], [0.563, 2.273, 6.892], [7.439, 7.072, 5.927], [5.491, 5.429, 7.294], [4.637, 10.349, 3.007], [5.571, 9.6, 5.789]]}}, "run_times": ["melt and quench on the learned potential PET-MAD-S 1.6 (with VASP's single points, to correct its pressure), 6 runs (101 to 102 atoms): 5,761 to 7,866 s each on 4 vCPUs (AMD EPYC).", "r²SCAN+rVV10 relaxation in VASP, 6 runs (101 to 102 atoms): 271 to 660 s each on 16 vCPUs (AMD EPYC, Intel Xeon).", "r²SCAN response to a field in VASP, 4 runs (101 to 102 atoms): 638 to 1,121 s each on 16 vCPUs (AMD EPYC, Intel Xeon).", "r²SCAN response to a field in VASP (again, by damped steps, as the Born charges had missed their sum rule), 3 runs (101 to 102 atoms): 824 to 1,633 s each on 16 vCPUs (AMD EPYC, Intel Xeon).", "r²SCAN+rVV10 force constants in VASP, 4 runs (101 to 102 atoms): 275 to 870 s each on 16 vCPUs (AMD EPYC).", "r²SCAN+rVV10 elastic constants in VASP, 6 runs (101 to 102 atoms): 706 to 1,516 s each on 16 vCPUs (AMD EPYC, Intel Xeon).", "HSE06 levels in VASP, 4 runs (101 to 102 atoms): 134 to 171 s each on 16 vCPUs (AMD EPYC, Intel Xeon).", "r²SCAN optical spectrum in VASP, 4 runs (101 to 102 atoms): 334 to 751 s each on 16 vCPUs (AMD EPYC, Intel Xeon)."]}